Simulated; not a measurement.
{"series": "Selective deposition: a molecule's loss from a layer of EtOH [ethanol] on amorphous SiO₂ with 4.1 OH per nm², by each co-reactant", "what_changes": "the co-reactant", "about": "These values are gathered from the members' own records, and the series may have further members that aren't given here. A pair of members is compared in the methods that have both. The methods disagree on it if two put it in opposite orders, each by more than any stated margin, and it's otherwise too close to tell if one is within that margin. Signs are counted likewise. A percentage is null where the mean size is within the margin. Agreement between methods doesn't show that they're right.", "quantities": [{"quantity": "the energy of the fastest reaction's top, from the reactants, in eV", "methods_and_checks": ["Each member is the first loss from one small, full layer, of a molecule from its better-held half (or of the nearest pairs, for a disulfide). A molecule's going back as it came is left out of the losses by heat. Which sorts were searched depends on what lies near those molecules, such as a proton of the face's, so a difference between members may be their packings' doing. A lower path, or another reaction altogether, may exist. Plane-wave PAW DFT on slabs in the DFT code. Learned potentials proposed the structures, r²SCAN+rVV10 converged them, and any other method is a single point on those. Energies have no zero-point terms. The fastest of the searched reactions is taken for each member, by transition-state theory at 250 °C and 10 Pa, so its sort can change along the series. No rate can exceed the gas's collisions with a site. A star marks what is bound to the surface, and an amorphous face is one small patch, whose sites may not be typical. A product can fall back until its by-product leaves, or until a further step uses it up, which is assumed to take a second. An H atom that splits off an arriving molecule on a metal is assumed not to return. This method's transition states missed our check against measurements: r²SCAN+rVV10 put 18 of 19, mostly of small molecules on silicon and metals, lower against the gas than experiments do, and was off by 0.38 eV on average (76% of their mean size, or 3.7 decades in a rate at 250 °C), and rev-vdW-DF2 by 0.30 eV (59%). A second check judged r²SCAN+rVV10's mean errors by pass marks that we fixed beforehand. Its measurements are mostly of small molecules, and its desorptions mostly of weakly bound ones, near 200 K. The 55 free-energy barriers to desorption from metals were 22% off, mostly too high, which passes, but is no better than guessing one value for all (rev-vdW-DF2 was 30% off, mostly too low, and misses). Without Au and Ag r²SCAN+rVV10's error is 32%, which would miss. The 31 on bare oxides and graphite were 18% off, which passes (rev-vdW-DF2 was 29% off, and misses). The 20 prefactors of desorption were 1.5 decades off, mostly too high, which only just passes, but is no better than guessing one value for all. The 16 free-energy barriers to a first reaction on metals were 26% off, mostly too low, which misses (rev-vdW-DF2 was 26% off, mostly too low, and misses). The 14 free-energy barriers to a layer's decomposition on metals were 51% off, mostly too high, which misses, and is no better than guessing one value for all (rev-vdW-DF2 was 50% off, and misses). The worst was four times too high, in a perfect layer that left its fragments no free site, and 3 more layers gave no value. The 10 chances that a precursor reacts at a collision were 4.2 decades off, too high in 8, which misses, and is no better than guessing one value for all (rev-vdW-DF2 was 4.0 decades off, too high in 8, and misses). About half of those references are our estimates from the dose that saturates a face, whereas the calculation is for its best site. The 12 chances that H₂ or CH₄ reacts at a collision with a metal were 1.6 decades off, too high in 12, which passes (rev-vdW-DF2 was 1.0 decades off, too high in 10, and passes). The 43 full layers' densities were 27% off, which misses. On metals the outcome was right for 42 of 43 molecules that react on heating, and 18 of 27 that leave whole, which misses. Another 5 of its slowest cases hadn't ended. No rate was checked for a precursor of Mo, Ru or Hf, on a native oxide, or for any precursor on a layer. These are calculated steps on ideal slabs, and no forecast of whether or where a film grows, even where the methods agree. A rule that we built on such steps called 22 of 50 published cases of selective deposition rightly (44%), where always saying “no selectivity” gets 25."], "members": [{"member": "H₂ [hydrogen]", "note": "C₂H₅O* + H₂ → EtOH + H*. One of its bonds parts where no saddle was located, so its saddle is that of another stage.", "r²SCAN+rVV10": 2.14, "rev-vdW-DF2": 2.09, "optB88-vdW": 2.14, "HSE06-D3(BJ)": 2.12, "ωB97M-V": 2.24}, {"member": "H₂O [water]", "note": "C₂H₅O* + H₂O → EtOH + OH*. Another proposed path, which might be lower, came to nothing in DFT.", "r²SCAN+rVV10": 0.95, "rev-vdW-DF2": 0.96, "optB88-vdW": 0.94, "HSE06-D3(BJ)": 1.08, "ωB97M-V": 1.06}], "agreement": {"margin": 0.03, "all methods": {"on_each_member's_sign": {"agree": 2, "disagree": 0}, "on_each_pair's_order": {"agree": 1, "disagree": 0}}, "rev-vdW-DF2 against r²SCAN+rVV10": {"on_each_member's_sign": {"agree": 2, "disagree": 0}, "on_each_pair's_order": {"agree": 1, "disagree": 0}, "mean_difference": -0.02, "mean_absolute_difference_as_percent_of_the_mean_size": 1.9, "mean_absolute_difference_in_changes_between_members_as_percent_of_their_mean_size": 5.0}, "optB88-vdW against r²SCAN+rVV10": {"on_each_member's_sign": {"agree": 2, "disagree": 0}, "on_each_pair's_order": {"agree": 1, "disagree": 0}, "mean_difference": -0.005, "mean_absolute_difference_as_percent_of_the_mean_size": 0.3, "mean_absolute_difference_in_changes_between_members_as_percent_of_their_mean_size": 0.8}, "HSE06-D3(BJ) against r²SCAN+rVV10": {"on_each_member's_sign": {"agree": 2, "disagree": 0}, "on_each_pair's_order": {"agree": 1, "disagree": 0}, "mean_difference": 0.055, "mean_absolute_difference_as_percent_of_the_mean_size": 4.9, "mean_absolute_difference_in_changes_between_members_as_percent_of_their_mean_size": 12.6}, "ωB97M-V against r²SCAN+rVV10": {"on_each_member's_sign": {"agree": 2, "disagree": 0}, "on_each_pair's_order": {"agree": 1, "disagree": 0}, "mean_difference": 0.105, "mean_absolute_difference_as_percent_of_the_mean_size": 6.8, "mean_absolute_difference_in_changes_between_members_as_percent_of_their_mean_size": 0.8}}}, {"quantity": "the fastest reaction's barrier from the bound molecule, in eV", "methods_and_checks": ["Each member is the first loss from one small, full layer, of a molecule from its better-held half (or of the nearest pairs, for a disulfide). A molecule's going back as it came is left out of the losses by heat. Which sorts were searched depends on what lies near those molecules, such as a proton of the face's, so a difference between members may be their packings' doing. A lower path, or another reaction altogether, may exist. Plane-wave PAW DFT on slabs in the DFT code. Learned potentials proposed the structures, r²SCAN+rVV10 converged them, and any other method is a single point on those. Energies have no zero-point terms. The fastest of the searched reactions is taken for each member, by transition-state theory at 250 °C and 10 Pa, so its sort can change along the series. No rate can exceed the gas's collisions with a site. A star marks what is bound to the surface, and an amorphous face is one small patch, whose sites may not be typical. A product can fall back until its by-product leaves, or until a further step uses it up, which is assumed to take a second. An H atom that splits off an arriving molecule on a metal is assumed not to return. This method's transition states missed our check against measurements: r²SCAN+rVV10 put 18 of 19, mostly of small molecules on silicon and metals, lower against the gas than experiments do, and was off by 0.38 eV on average (76% of their mean size, or 3.7 decades in a rate at 250 °C), and rev-vdW-DF2 by 0.30 eV (59%). A second check judged r²SCAN+rVV10's mean errors by pass marks that we fixed beforehand. Its measurements are mostly of small molecules, and its desorptions mostly of weakly bound ones, near 200 K. The 55 free-energy barriers to desorption from metals were 22% off, mostly too high, which passes, but is no better than guessing one value for all (rev-vdW-DF2 was 30% off, mostly too low, and misses). Without Au and Ag r²SCAN+rVV10's error is 32%, which would miss. The 31 on bare oxides and graphite were 18% off, which passes (rev-vdW-DF2 was 29% off, and misses). The 20 prefactors of desorption were 1.5 decades off, mostly too high, which only just passes, but is no better than guessing one value for all. The 16 free-energy barriers to a first reaction on metals were 26% off, mostly too low, which misses (rev-vdW-DF2 was 26% off, mostly too low, and misses). The 14 free-energy barriers to a layer's decomposition on metals were 51% off, mostly too high, which misses, and is no better than guessing one value for all (rev-vdW-DF2 was 50% off, and misses). The worst was four times too high, in a perfect layer that left its fragments no free site, and 3 more layers gave no value. The 10 chances that a precursor reacts at a collision were 4.2 decades off, too high in 8, which misses, and is no better than guessing one value for all (rev-vdW-DF2 was 4.0 decades off, too high in 8, and misses). About half of those references are our estimates from the dose that saturates a face, whereas the calculation is for its best site. The 12 chances that H₂ or CH₄ reacts at a collision with a metal were 1.6 decades off, too high in 12, which passes (rev-vdW-DF2 was 1.0 decades off, too high in 10, and passes). The 43 full layers' densities were 27% off, which misses. On metals the outcome was right for 42 of 43 molecules that react on heating, and 18 of 27 that leave whole, which misses. Another 5 of its slowest cases hadn't ended. No rate was checked for a precursor of Mo, Ru or Hf, on a native oxide, or for any precursor on a layer. These are calculated steps on ideal slabs, and no forecast of whether or where a film grows, even where the methods agree. A rule that we built on such steps called 22 of 50 published cases of selective deposition rightly (44%), where always saying “no selectivity” gets 25."], "members": [{"member": "H₂ [hydrogen]", "note": "C₂H₅O* + H₂ → EtOH + H*. One of its bonds parts where no saddle was located, so its saddle is that of another stage.", "r²SCAN+rVV10": 2.24, "rev-vdW-DF2": 2.21, "optB88-vdW": 2.31, "HSE06-D3(BJ)": 2.24, "ωB97M-V": 2.36}, {"member": "H₂O [water]", "note": "C₂H₅O* + H₂O → EtOH + OH*. Another proposed path, which might be lower, came to nothing in DFT.", "r²SCAN+rVV10": 1.57, "rev-vdW-DF2": 1.51, "optB88-vdW": 1.55, "HSE06-D3(BJ)": 1.61, "ωB97M-V": 1.61}], "agreement": {"margin": 0.03, "all methods": {"on_each_member's_sign": {"agree": 2, "disagree": 0}, "on_each_pair's_order": {"agree": 1, "disagree": 0}}, "rev-vdW-DF2 against r²SCAN+rVV10": {"on_each_member's_sign": {"agree": 2, "disagree": 0}, "on_each_pair's_order": {"agree": 1, "disagree": 0}, "mean_difference": -0.045, "mean_absolute_difference_as_percent_of_the_mean_size": 2.4, "mean_absolute_difference_in_changes_between_members_as_percent_of_their_mean_size": 4.5}, "optB88-vdW against r²SCAN+rVV10": {"on_each_member's_sign": {"agree": 2, "disagree": 0}, "on_each_pair's_order": {"agree": 1, "disagree": 0}, "mean_difference": 0.025, "mean_absolute_difference_as_percent_of_the_mean_size": 2.4, "mean_absolute_difference_in_changes_between_members_as_percent_of_their_mean_size": 13.4}, "HSE06-D3(BJ) against r²SCAN+rVV10": {"on_each_member's_sign": {"agree": 2, "disagree": 0}, "on_each_pair's_order": {"agree": 1, "disagree": 0}, "mean_difference": 0.02, "mean_absolute_difference_as_percent_of_the_mean_size": 1.0, "mean_absolute_difference_in_changes_between_members_as_percent_of_their_mean_size": 6.0}, "ωB97M-V against r²SCAN+rVV10": {"on_each_member's_sign": {"agree": 2, "disagree": 0}, "on_each_pair's_order": {"agree": 1, "disagree": 0}, "mean_difference": 0.08, "mean_absolute_difference_as_percent_of_the_mean_size": 4.2, "mean_absolute_difference_in_changes_between_members_as_percent_of_their_mean_size": 11.9}}}, {"quantity": "the fastest reaction's effective free-energy barrier G at 250 °C and 10 Pa, in eV, such that its rate for a site is (kT/h) exp(−G/kT)", "methods_and_checks": ["Each member is the first loss from one small, full layer, of a molecule from its better-held half (or of the nearest pairs, for a disulfide). A molecule's going back as it came is left out of the losses by heat. Which sorts were searched depends on what lies near those molecules, such as a proton of the face's, so a difference between members may be their packings' doing. A lower path, or another reaction altogether, may exist. Plane-wave PAW DFT on slabs in the DFT code. Learned potentials proposed the structures, r²SCAN+rVV10 converged them, and any other method is a single point on those. Energies have no zero-point terms. The fastest of the searched reactions is taken for each member, by transition-state theory at 250 °C and 10 Pa, so its sort can change along the series. No rate can exceed the gas's collisions with a site. A star marks what is bound to the surface, and an amorphous face is one small patch, whose sites may not be typical. A product can fall back until its by-product leaves, or until a further step uses it up, which is assumed to take a second. An H atom that splits off an arriving molecule on a metal is assumed not to return. This method's transition states missed our check against measurements: r²SCAN+rVV10 put 18 of 19, mostly of small molecules on silicon and metals, lower against the gas than experiments do, and was off by 0.38 eV on average (76% of their mean size, or 3.7 decades in a rate at 250 °C), and rev-vdW-DF2 by 0.30 eV (59%). A second check judged r²SCAN+rVV10's mean errors by pass marks that we fixed beforehand. Its measurements are mostly of small molecules, and its desorptions mostly of weakly bound ones, near 200 K. The 55 free-energy barriers to desorption from metals were 22% off, mostly too high, which passes, but is no better than guessing one value for all (rev-vdW-DF2 was 30% off, mostly too low, and misses). Without Au and Ag r²SCAN+rVV10's error is 32%, which would miss. The 31 on bare oxides and graphite were 18% off, which passes (rev-vdW-DF2 was 29% off, and misses). The 20 prefactors of desorption were 1.5 decades off, mostly too high, which only just passes, but is no better than guessing one value for all. The 16 free-energy barriers to a first reaction on metals were 26% off, mostly too low, which misses (rev-vdW-DF2 was 26% off, mostly too low, and misses). The 14 free-energy barriers to a layer's decomposition on metals were 51% off, mostly too high, which misses, and is no better than guessing one value for all (rev-vdW-DF2 was 50% off, and misses). The worst was four times too high, in a perfect layer that left its fragments no free site, and 3 more layers gave no value. The 10 chances that a precursor reacts at a collision were 4.2 decades off, too high in 8, which misses, and is no better than guessing one value for all (rev-vdW-DF2 was 4.0 decades off, too high in 8, and misses). About half of those references are our estimates from the dose that saturates a face, whereas the calculation is for its best site. The 12 chances that H₂ or CH₄ reacts at a collision with a metal were 1.6 decades off, too high in 12, which passes (rev-vdW-DF2 was 1.0 decades off, too high in 10, and passes). The 43 full layers' densities were 27% off, which misses. On metals the outcome was right for 42 of 43 molecules that react on heating, and 18 of 27 that leave whole, which misses. Another 5 of its slowest cases hadn't ended. No rate was checked for a precursor of Mo, Ru or Hf, on a native oxide, or for any precursor on a layer. These are calculated steps on ideal slabs, and no forecast of whether or where a film grows, even where the methods agree. A rule that we built on such steps called 22 of 50 published cases of selective deposition rightly (44%), where always saying “no selectivity” gets 25."], "members": [{"member": "H₂ [hydrogen]", "note": "C₂H₅O* + H₂ → EtOH + H*. One of its bonds parts where no saddle was located, so its saddle is that of another stage. In r²SCAN+rVV10 that rate is 10^-18.4 s⁻¹.", "r²SCAN+rVV10": 3.26, "rev-vdW-DF2": 3.21, "optB88-vdW": 3.27, "HSE06-D3(BJ)": 3.24, "ωB97M-V": 3.37}, {"member": "H₂O [water]", "note": "C₂H₅O* + H₂O → EtOH + OH*. Another proposed path, which might be lower, came to nothing in DFT. In r²SCAN+rVV10 that rate is 10^-8.3 s⁻¹.", "r²SCAN+rVV10": 2.22, "rev-vdW-DF2": 2.23, "optB88-vdW": 2.21, "HSE06-D3(BJ)": 2.34, "ωB97M-V": 2.33}], "agreement": {"margin": 0.05, "all methods": {"on_each_member's_sign": {"agree": 2, "disagree": 0}, "on_each_pair's_order": {"agree": 1, "disagree": 0}}, "rev-vdW-DF2 against r²SCAN+rVV10": {"on_each_member's_sign": {"agree": 2, "disagree": 0}, "on_each_pair's_order": {"agree": 1, "disagree": 0}, "mean_difference": -0.02, "mean_absolute_difference_as_percent_of_the_mean_size": 1.1, "mean_absolute_difference_in_changes_between_members_as_percent_of_their_mean_size": 5.8}, "optB88-vdW against r²SCAN+rVV10": {"on_each_member's_sign": {"agree": 2, "disagree": 0}, "on_each_pair's_order": {"agree": 1, "disagree": 0}, "mean_difference": 0.0, "mean_absolute_difference_as_percent_of_the_mean_size": 0.4, "mean_absolute_difference_in_changes_between_members_as_percent_of_their_mean_size": 1.9}, "HSE06-D3(BJ) against r²SCAN+rVV10": {"on_each_member's_sign": {"agree": 2, "disagree": 0}, "on_each_pair's_order": {"agree": 1, "disagree": 0}, "mean_difference": 0.05, "mean_absolute_difference_as_percent_of_the_mean_size": 2.6, "mean_absolute_difference_in_changes_between_members_as_percent_of_their_mean_size": 13.5}, "ωB97M-V against r²SCAN+rVV10": {"on_each_member's_sign": {"agree": 2, "disagree": 0}, "on_each_pair's_order": {"agree": 1, "disagree": 0}, "mean_difference": 0.11, "mean_absolute_difference_as_percent_of_the_mean_size": 4.0, "mean_absolute_difference_in_changes_between_members_as_percent_of_their_mean_size": 0.0}}}]}